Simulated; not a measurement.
{"material": "amorphous Al₅₆B₃₃Si₁₁ oxide", "family": "silicate glasses and oxynitrides", "design": {"base": "Al", "second": "Si", "second_percent": 11, "third": "B", "third_percent": 33, "fourth": null, "fourth_percent": 0, "nitrogen": 0}, "nominal_atomic_percent": {"Al": 21.92, "B": 12.92, "O": 60.86, "Si": 4.31}, "method": "One cell of this glass, which learned potentials quenched from the melt and DFT then relaxed. One cell's values scatter about the glass's. Springs kept the hot anions from pairing. So fast a quench leaves more disorder than a real glass has, and the composition may really crystallise or unmix. VASP then calculated the cells in r²SCAN+rVV10 at one k-point, without spin. A cell counts as relaxed if no force is over 0.15 eV/Å. A learned potential proposes how the ions follow a strain or a field, and directions in which it slides are pinned. That can leave one cell's modulus a fifth too high. The moduli are Voigt's averages, an upper bound. Neighbours are counted within 1.32 times the cation's usual distance to its three nearest anions, and their means are over the cations. The mean bond length averages each kind of bond's median. The formation energy is from the elements' crystals and molecules, whose runs had their own cutoff and k-meshes, with no correction. The electrons' responses are plain r²SCAN's. The spectrum is of independent electrons on a finer mesh, with the empty bands raised by HSE06's shift. Tauc's line is fitted where α is 30,000 to 200,000 per cm, and no gap is given where it ends well below the cells' lowest transitions. The index is at 633 nm, from ε∞ in a finite field, with that spectrum's dispersion.", "check_against_measurements": {"summary": "Against measurements on dense films and bulk glasses of oxides and oxynitrides, this method's mean error, and its root-mean-square error in a change, were: density 1% low and 5% (45 cases); Young's modulus 18% low and 21% (29 cases); index 1% high and 3% (34 cases); dielectric constant κ 3% low and 37% (76 cases); Tauc gap 13% low and 23% (31 cases, and 1 with no value). Over amorphous materials of all sorts, they were 1% high and 2% for 50 bond lengths, and 1% high and 13% for 53 coordination numbers. No formation energy or thermal conductivity was compared.", "properties": {"density": {"bar": "met", "least_change_taken_as_resolved": "12%"}, "Young's modulus": {"bar": "missed, with an error in a change of 21% (23% among films), against a bar of 11% and 64% for predicting no change", "least_change_taken_as_resolved": "26%"}, "refractive index": {"bar": "missed, with an error in a change of 4.1% among films, against a bar of 3.5% and 19% for predicting no change", "least_change_taken_as_resolved": "7%"}, "dielectric constant κ": {"bar": "missed, with an error in a change of 37% (45% among films), against a bar of 15% and 90% for predicting no change", "least_change_taken_as_resolved": "57%"}, "Tauc gap": {"bar": "missed, with an error in a change of 23%, against a bar of 9% and 39% for predicting no change", "least_change_taken_as_resolved": "26%"}, "mean bond length": {"bar": "missed, with an error in a change of 2.7% among films, against a bar of 2% and 22% for predicting no change", "least_change_taken_as_resolved": "4%"}, "mean coordination number": {"bar": "missed, with an error in a change of 13% (15% among films), against a bar of 10% and 69% for predicting no change", "least_change_taken_as_resolved": "17%"}}}, "atoms_in_the_cell": {"Al": 23, "B": 13, "O": 62, "Si": 4}, "density_g_per_cm3": 2.54, "mean_coordination": 3.975, "mean_bond_length_angstrom": 1.666, "formation_energy_ev_per_atom": -2.932, "static_dielectric_constant": 6.024, "refractive_index": 1.565, "tauc_gap_ev": 6.443, "electronic_dielectric_constant": 2.419, "hse06_gap_between_levels_at_gamma_ev": 6.108, "failures": ["It gave no elastic constants. They came out unstable, which this method's noise can cause."], "structure_from_the_learned_potential": {"cubic_cell_side_angstrom": 10.685, "positions_angstrom": {"Al": [[0.162, 4.726, 2.466], [5.744, 8.991, 1.617], [0.125, 0.107, 1.426], [5.354, 6.557, 5.909], [8.239, 9.968, 2.907], [7.587, 1.311, 5.319], [5.393, 0.219, 4.154], [5.485, 6.716, 10.268], [4.809, 4.089, 3.094], [2.686, 8.888, 2.01], [6.976, 0.852, 0.406], [2.229, 3.086, 0.809], [10.272, 1.008, 4.472], [3.517, 0.435, 0.975], [1.265, 2.623, 6.802], [8.402, 6.867, 6.565], [1.863, 3.365, 4.047], [8.111, 3.082, 2.775], [0.311, 6.437, 4.62], [0.267, 5.026, 9.983], [4.754, 3.232, 5.707], [0.973, 1.811, 9.605], [9.426, 2.728, 0.331]], "B": [[6.978, 5.055, 4.554], [4.402, 8.649, 4.257], [8.946, 7.04, 2.584], [7.695, 7.032, 0.508], [9.645, 8.534, 0.136], [9.017, 9.833, 6.623], [5.233, 8.409, 8.027], [6.811, 2.917, 7.748], [5.244, 1.792, 2.014], [4.257, 5.071, 1.08], [0.951, 6.983, 1.0], [3.849, 9.608, 6.498], [2.992, 4.91, 6.626]], "O": [[8.393, 6.391, 1.53], [5.34, 9.14, 3.3], [7.829, 4.602, 3.675], [8.283, 5.824, 7.943], [3.62, 3.338, 4.194], [3.757, 3.786, 1.336], [0.165, 3.877, 7.339], [1.084, 4.969, 4.047], [9.125, 0.186, 5.671], [7.061, 10.16, 1.508], [5.992, 2.791, 2.571], [7.693, 1.872, 7.217], [2.644, 1.572, 10.664], [5.268, 1.355, 0.701], [2.017, 7.36, 1.7], [5.17, 8.057, 9.307], [4.469, 9.519, 7.683], [1.252, 3.587, 10.075], [8.763, 8.551, 6.342], [9.29, 4.415, 10.089], [4.896, 5.564, 2.172], [9.566, 3.685, 1.912], [9.765, 9.846, 0.392], [7.158, 0.032, 4.099], [4.108, 9.422, 1.035], [5.939, 7.677, 7.11], [7.981, 2.079, 1.136], [4.169, 5.658, 10.562], [0.81, 2.354, 5.07], [0.385, 6.132, 8.688], [7.248, 3.538, 8.897], [4.607, 9.798, 5.33], [1.845, 10.355, 1.582], [5.721, 1.698, 5.174], [0.715, 5.595, 0.936], [6.35, 7.549, 0.91], [2.994, 9.036, 3.746], [8.704, 2.186, 4.234], [1.358, 1.413, 7.995], [0.176, 1.627, 0.574], [0.889, 7.993, 4.792], [8.46, 7.966, 10.45], [7.088, 5.879, 10.228], [1.408, 3.26, 2.348], [10.065, 6.147, 6.118], [2.529, 9.4, 6.33], [9.765, 0.228, 2.853], [4.247, 5.362, 6.566], [5.685, 4.528, 4.644], [9.996, 6.316, 3.153], [8.606, 8.273, 3.006], [7.136, 6.139, 5.439], [1.893, 5.73, 6.597], [2.881, 3.504, 6.583], [7.23, 0.63, 9.436], [0.111, 7.768, 0.304], [9.568, 1.907, 9.289], [0.988, 10.61, 4.55], [4.371, 0.982, 2.741], [5.699, 3.267, 7.177], [9.073, 10.307, 7.914], [4.461, 7.383, 4.71]], "Si": [[7.989, 4.941, 9.215], [0.402, 5.448, 7.244], [8.479, 0.997, 8.516], [1.757, 9.295, 4.894]]}}, "structure_relaxed_by_dft": {"cubic_cell_side_angstrom": 10.684, "positions_angstrom": {"Al": [[0.161, 4.724, 2.465], [5.743, 8.99, 1.616], [0.122, 0.114, 1.419], [5.363, 6.561, 5.917], [8.243, 9.968, 2.898], [7.592, 1.309, 5.317], [5.402, 0.217, 4.153], [5.48, 6.707, 10.271], [4.813, 4.079, 3.107], [2.684, 8.892, 2.01], [6.983, 0.846, 0.402], [2.233, 3.088, 0.81], [10.272, 1.011, 4.472], [3.515, 0.438, 0.983], [1.268, 2.627, 6.796], [8.395, 6.863, 6.564], [1.86, 3.362, 4.042], [8.117, 3.078, 2.773], [0.31, 6.433, 4.617], [0.267, 5.027, 9.984], [4.75, 3.206, 5.707], [0.978, 1.81, 9.605], [9.424, 2.727, 0.327]], "B": [[6.979, 5.047, 4.554], [4.405, 8.649, 4.256], [8.94, 7.039, 2.583], [7.689, 7.033, 0.5], [9.634, 8.537, 0.123], [9.021, 9.828, 6.624], [5.243, 8.413, 8.025], [6.796, 2.91, 7.746], [5.255, 1.793, 2.019], [4.261, 5.069, 1.096], [0.938, 6.984, 1.003], [3.853, 9.619, 6.498], [3.002, 4.926, 6.635]], "O": [[8.385, 6.394, 1.527], [5.345, 9.14, 3.298], [7.825, 4.601, 3.665], [8.281, 5.812, 7.936], [3.615, 3.332, 4.193], [3.759, 3.78, 1.358], [0.162, 3.879, 7.323], [1.078, 4.961, 4.049], [9.132, 0.187, 5.671], [7.066, 10.153, 1.502], [6.004, 2.794, 2.576], [7.686, 1.867, 7.206], [2.65, 1.576, 10.667], [5.278, 1.348, 0.707], [1.996, 7.373, 1.711], [5.163, 8.039, 9.298], [4.479, 9.531, 7.683], [1.252, 3.587, 10.075], [8.763, 8.545, 6.345], [9.289, 4.415, 10.086], [4.906, 5.562, 2.191], [9.566, 3.685, 1.906], [9.761, 9.849, 0.39], [7.165, 0.035, 4.089], [4.108, 9.423, 1.037], [5.958, 7.692, 7.101], [7.981, 2.074, 1.135], [4.159, 5.656, 10.574], [0.814, 2.349, 5.068], [0.374, 6.131, 8.689], [7.249, 3.529, 8.893], [4.607, 9.811, 5.328], [1.84, 10.36, 1.589], [5.724, 1.691, 5.176], [0.712, 5.59, 0.94], [6.341, 7.546, 0.908], [2.995, 9.034, 3.747], [8.713, 2.19, 4.238], [1.362, 1.419, 7.991], [0.172, 1.629, 0.568], [0.891, 7.987, 4.792], [8.448, 7.965, 10.429], [7.08, 5.871, 10.22], [1.407, 3.256, 2.345], [10.06, 6.15, 6.114], [2.532, 9.399, 6.331], [9.764, 0.231, 2.85], [4.25, 5.398, 6.602], [5.684, 4.515, 4.662], [9.998, 6.317, 3.15], [8.606, 8.277, 3.005], [7.136, 6.133, 5.44], [1.888, 5.734, 6.599], [2.886, 3.512, 6.577], [7.226, 0.642, 9.428], [0.091, 7.756, 0.304], [9.57, 1.917, 9.28], [0.992, 10.611, 4.538], [4.373, 0.986, 2.747], [5.673, 3.259, 7.19], [9.078, 10.308, 7.916], [4.469, 7.384, 4.717]], "Si": [[7.985, 4.934, 9.212], [0.395, 5.454, 7.239], [8.482, 1.002, 8.511], [1.756, 9.293, 4.892]]}}, "run_times": ["melt and quench on the learned potential PET-MAD-S 1.6 (with VASP's single points, to correct its pressure), 6 runs (97 to 102 atoms): 5,302 to 7,039 s each on 4 vCPUs (AMD EPYC, Intel Xeon).", "r²SCAN+rVV10 relaxation in VASP, 6 runs (97 to 102 atoms): 170 to 451 s each on 16 vCPUs (AMD EPYC, Intel Xeon).", "r²SCAN response to a field in VASP, 4 runs (97 to 102 atoms): 790 to 997 s each on 16 vCPUs (AMD EPYC).", "r²SCAN+rVV10 force constants in VASP, 4 runs (97 to 102 atoms): 349 to 2,492 s each on 16 vCPUs (AMD EPYC, Intel Xeon).", "r²SCAN+rVV10 elastic constants in VASP, 4 runs (97 to 102 atoms): 614 to 1,109 s each on 16 vCPUs (AMD EPYC).", "HSE06 levels in VASP, 4 runs (97 to 102 atoms): 122 to 166 s each on 16 vCPUs (AMD EPYC).", "r²SCAN optical spectrum in VASP, 4 runs (97 to 102 atoms): 330 to 763 s each on 16 vCPUs (AMD EPYC).", "r²SCAN+rVV10 elastic constants in VASP, with no result, 2 runs: 773 to 1,270 s each on 16 vCPUs (AMD EPYC, Intel Xeon)."]}